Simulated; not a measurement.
{"molecule": "BFI2", "what": "The cross section and rate for the ionisation of fluorodiiodoborane by electrons, with its polarisability, in the gas", "formula": "BFI2", "about": "Each species is calculated as one molecule in vacuum, in its lowest form found. Molecules are chosen to fill series, and some have never been made.", "series": ["The ions of MFI2, in the gas", "The ions of BI2X, in the gas", "The ions of BFX2, in the gas", "The ions of BF₃₋ₙIₙ, in the gas", "The ions of BFIₙ, in the gas"], "method": {"structure": "The lowest form found of the neutral, a singlet, from starts that the learned potential OrbMol-v2 proposed. It was relaxed in ωB97X-D3(BJ), in PySCF.", "cross_section": "The binary-encounter-Bethe (BEB) model of Kim and Rudd (Phys. Rev. A 50, 3954), a formula with no fitted constant, on the binding and kinetic energies of Hartree–Fock orbitals from PySCF 2.15.1. Those are in def2-TZVP. The level with the largest share (92%) of the orbital that ωB97X-D3(BJ)'s ion lacks is moved to ωB97M-V's vertical ionisation energy, as is any that lies above that, and the others keep Hartree–Fock's energies, which are often too deep. The rates depend strongly on those levels, so they're rougher than the peak. It's the total over all the ions that a collision gives, but leaves out excitation followed by autoionisation. Orbitals of like energies are listed together. Atoms beyond Ne have that basis uncontracted, and SBKJC core potentials, after Huo and Kim (Chem. Phys. Lett. 319, 576). Ionisation from those cores is left out.", "on_G₀W₀'s_levels": "The same sum, on ωB97X-D3(BJ)'s orbitals in that basis, with their binding energies from PySCF's G₀W₀ (density-fitted, by analytic continuation), and with no level moved. Each estimates a band of the photoelectron spectrum, without spin–orbit coupling, though beyond about 20 eV a real band often breaks up into satellites. Levels that DFT puts deeper than 40 eV only keep DFT's energies, and are marked so. A level's make-up is Löwdin's, in the free atoms' orbitals.", "dipole_and_polarisability": "ωB97M-V without its VV10 term, in PySCF, with all electrons in x2c-TZVPPall and diffuse functions. The polarisability is the electronic part alone, from the dipole in small static fields."}, "checks_against_measurements": ["On 13 measured peak cross sections of main-group molecules (etchants, CO2 and halides of Si, Ga, Ge and Sn), BEB on Hartree–Fock's levels is off by a mean of 1.54 Å² (20.6%), and it misses the limits that were set beforehand (20% in values, 50% in their differences, and 85% of those with the right sign). Its mean signed error is -9.8%, and its largest is 3.71 Å². Its differences between related molecules are 38% off, and 10 of the 11 that are clearly not zero have the right sign. On those 13, BEB on G₀W₀'s levels is off by 22.7%, and misses the limits too. On 7 more (alcohols, oxides of nitrogen and C2H2), which are too few to judge, the two are off by 12.5% and 20.6%, or 16.1% and 19.5% with a rough value for SiMe4.", "The rates, and the cross sections away from the peak, aren't checked.", "On 240 measured photoelectron bands up to 20 eV, of 50 small closed-shell molecules with no metal (matched in order), G₀W₀ is off by a mean of 0.24 eV (1.6%) and at most 1.0 eV, which passes the limit of 3% that was set beforehand. On 58 measured first bands of closed shells, many with heavy atoms, G₀W₀ is off by a mean of 0.15 eV (1.3%) and at most 0.5 eV, which passes the limit of 3% that was set beforehand. Radicals' aren't checked.", "On 16 measured polarisabilities (of hydrides, halides, three metallocenes and OsO4), ωB97M-V is off by a mean of 0.31 Å³ (3.6%), which passes the limit of 6% that was set beforehand, as do its trends. It had no case like this one, so this counts as unchecked."], "vertical_ionisation_energy_eV": {"ωB97M-V": 9.72, "PBE0-D3(BJ)": 9.46, "r²SCAN-D4": 9.34, "B2GP-PLYP-D3(BJ)": 9.58, "CCSD(T)": 9.71}, "Hartree–Fock_orbitals_[binding_eV,kinetic_eV,electrons]": [[10.2, 14.4, 2, "moved to the ionisation energy"], [10.5, 13.4, 2], [11.2, 13.7, 2], [11.5, 14.2, 2], [12.4, 24.1, 2], [15.7, 21.9, 2], [19.7, 77.9, 4], [22.1, 76.2, 2], [24.9, 12.3, 2], [26.0, 15.6, 2], [45.2, 103.0, 2], [211.5, 297.0, 2], [716.9, 1013.3, 2]], "BEB_cross_section_Å²": {"10 eV": 0.0575, "12 eV": 0.955, "15 eV": 3.12, "20 eV": 6.07, "30 eV": 9.63, "50 eV": 12.0, "70 eV": 12.1, "100 eV": 11.3, "200 eV": 8.54, "500 eV": 4.86, "1000 eV": 2.92}, "its_peak": {"eV": 62, "Å²": 12.2}, "BEB_rate_coefficient_for_Maxwellian_electrons_m³_per_s": {"kT = 2 eV": {"value": 4.9e-16, "with_the_methods'_highest_and_lowest_ionisation_energies": [4.9e-16, 5.5e-16]}, "kT = 3 eV": {"value": 3.8e-15, "with_the_methods'_highest_and_lowest_ionisation_energies": [3.8e-15, 4.1e-15]}, "kT = 5 eV": {"value": 2.2e-14, "with_the_methods'_highest_and_lowest_ionisation_energies": [2.2e-14, 2.3e-14]}, "kT = 10 eV": {"value": 1e-13, "with_the_methods'_highest_and_lowest_ionisation_energies": [1e-13, 1e-13]}}, "on_G₀W₀'s_levels": {"G₀W₀_levels_[binding_eV,kinetic_eV,electrons,make-up]": [[9.9, 14.8, 2, "100% I 5p"], [10.2, 13.6, 2, "100% I 5p"], [10.8, 14.4, 2, "95% I 5p"], [11.1, 16.5, 2, "81% I 5p"], [11.9, 30.0, 2, "67% I 5p"], [14.7, 24.1, 2, "53% I 5p"], [17.2, 74.6, 4, "84% F 2p"], [19.7, 78.3, 2, "78% F 2p"], [21.7, 11.8, 2, "77% I 5s, 22% B 2p"], [22.5, 14.0, 2, "72% I 5s"], [38.6, 103.5, 2, "81% F 2s"], [190.7, 296.5, 2, "100% B 1s", "DFT's"], [675.1, 1012.8, 2, "100% F 1s", "DFT's"]], "BEB_cross_section_Å²": {"10 eV": 0.018, "12 eV": 1.09, "15 eV": 3.34, "20 eV": 6.46, "30 eV": 10.4, "50 eV": 12.9, "70 eV": 13.0, "100 eV": 12.2, "200 eV": 9.19, "500 eV": 5.22, "1000 eV": 3.13}, "its_peak": {"eV": 61, "Å²": 13.1}, "BEB_rate_coefficient_for_Maxwellian_electrons_m³_per_s": {"kT = 2 eV": 5.3e-16, "kT = 3 eV": 4.1e-15, "kT = 5 eV": 2.4e-14, "kT = 10 eV": 1.1e-13}, "agreement": "Its first level, at 9.91 eV, is within 1% of ωB97M-V's vertical ionisation energy without its spin–orbit shift. Its peak is 8% above that on Hartree–Fock's levels, and its rate at kT = 3 eV is 8% above theirs."}, "in_ωB97M-V": {"dipole_moment_D": 0.45, "mean_polarisability_Å³": 12.4}, "atoms_in_ωB97X-D3(BJ)_Å": "B 0.000 0.000 0.000; F 0.238 0.713 -1.077; I 1.524 -0.222 1.444; I -1.893 -0.901 0.245", "run_times": ["ωB97X-D3(BJ) relaxations of a neutral species, with its vibrations, and its single points in four functionals and with spin–orbit coupling, and its ions at that structure, its Hartree–Fock orbitals and its dipole in small fields, in PySCF (4 atoms): 240 s on 4 vCPUs (AMD EPYC).", "ωB97X-D3(BJ) single points of a neutral and its cation, with the neutral's Hartree–Fock orbitals and G0W0 levels, in PySCF (4 atoms): 35 s on 4 vCPUs (AMD EPYC)."]}